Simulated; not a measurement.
{"formula": "C15H14N2O4", "space_group": "C2/c", "property": "orbital make-up of the electronic states", "method": {"name": "r²SCAN+rVV10, with Löwdin's projections of the states", "program": "our DFT code", "known_error": "In our tests on 61 crystals, our DFT code and VASP agreed within 0.05 eV on a centre and 1 point on a share nine times in ten, but another choice of orbitals often changes a share by 10 to 60% of itself, and typically moves a centre by 0.1 eV, or by 0.3 for an early metal's d and 0.7 for a metal's p."}, "notes": ["Our DFT code projects the states on free atoms' orbitals, made orthogonal by Löwdin's method, and our own script averages over energy, so counts and shares are approximate.", "A shell's centre is the mean energy of the middle 80% of its filled states, over all its element's atoms, and its marks are the means around their 10% and 90% points. Its count includes its share of the bonds, so a formally empty shell has one too.", "What a shell has below the lowest energy that is counted, as in the 2s bands of N, O and F, is left out, so its count can be short.", "Energies are from the valence-band top, and states are counted down to −12 eV. A shell may have gaps between its marks, so its centre is a mean and needn't be a level. Weight in a distant band can pull a mark far out, and the centre too.", "The shares of the highest filled and the lowest empty state are means over any states that are degenerate with them. Those within 0.3 eV can differ, since a flatter band nearby can outweigh that state.", "The rest of the states lies in shells that aren't named, such as most elements' outer s, or in no orbital, as between the atoms.", "The remaining notes are on the crystal's structure and ground state.", "In a crystal of molecules, the gap in r²SCAN+rVV10 was typically 35 to 45% narrower than by G₀W₀ in our tests."], "structure": {"cell": {"a": 23.613, "b": 4.776, "c": 11.444, "beta": 99.91}, "sites": [["C", "4e", 0, 0.086, 0.25], ["C", "8f", 0.0161, 0.0833, 0.8617], ["C", "8f", 0.0846, 0.4158, 0.9456], ["C", "8f", 0.129, 0.381, 0.4241], ["C", "8f", 0.1469, 0.3503, 0.3148], ["C", "8f", 0.1528, 0.2047, 0.5168], ["C", "8f", 0.1881, 0.1502, 0.3039], ["C", "8f", 0.2098, 0.0124, 0.9023], ["H", "8f", 0.0194, 0.2144, 0.6205], ["H", "8f", 0.0295, 0.0524, 0.4378], ["H", "8f", 0.0355, 0.222, 0.2363], ["H", "8f", 0.1278, 0.4764, 0.2396], ["H", "8f", 0.1383, 0.2193, 0.6016], ["H", "8f", 0.2028, 0.1181, 0.2201], ["H", "8f", 0.2423, 0.1711, 0.8979], ["O", "8f", 0.0635, 0.2676, 0.8488], ["O", "8f", 0.0684, 0.3891, 0.0403], ["N", "8f", 0.1923, 0.0116, 0.5072]], "relaxed_in": "r²SCAN+rVV10", "starting_structure": "a measured one from the Crystallography Open Database"}, "values": {"filled_shells": {"C 2p": {"electrons_per_atom": 2.7, "centre_eV": -4.76, "lower_mark_eV": -9.3, "upper_mark_eV": -1.1}, "H 1s": {"electrons_per_atom": 0.7, "centre_eV": -5.2, "lower_mark_eV": -9.5, "upper_mark_eV": -2.0}, "O 2p": {"electrons_per_atom": 4.4, "centre_eV": -3.53, "lower_mark_eV": -7.6, "upper_mark_eV": -0.8}, "N 2p": {"electrons_per_atom": 3.6, "centre_eV": -3.11, "lower_mark_eV": -9.1, "upper_mark_eV": -0.2}}, "shares_within_0.3_eV_of_the_valence_band_top_percent": {"N 2p": 54, "C 2p": 21, "O 2p": 6, "H 1s": 5, "the rest": 15}, "shares_within_0.3_eV_of_the_conduction_band_bottom_percent": {"C 2p": 75, "O 2p": 15, "N 2p": 6, "H 1s": 1, "the rest": 4}, "shares_of_the_highest_filled_state_percent": {"N 2p": 57, "C 2p": 21, "H 1s": 5, "O 2p": 2, "the rest": 15}, "shares_of_the_lowest_empty_state_percent": {"C 2p": 73, "O 2p": 14, "N 2p": 9, "H 1s": 1, "the rest": 4}}, "ground_state": {"method": "r²SCAN+rVV10", "program": "our DFT code", "energy_above_hull_meV_per_atom": 224, "magnetic_order": "none"}, "notes_on_the_results": {"notes": ["The remaining notes are on the crystal's structure and ground state.", "Its volume ends 5% smaller than in the measured structure from which it began. The calculation leaves out thermal and zero-point expansion."]}, "run_times": {"this_property": ["Our DFT code, r²SCAN+rVV10 single point with density of states (70 atoms, 108 k-points, 720-point k-mesh for the density of states): 2.3 min on 16 vCPUs (AMD EPYC)."]}}